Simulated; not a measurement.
{"formula": "Sr3Sc2O5Br2", "space_group": "I4/mmm", "property": "effective masses", "method": {"name": "r²SCAN+rVV10 without spin–orbit coupling or phonons, as the bare bands' conductivity masses, averaged over each edge's carriers at 300 K", "program": "The DFT code and BoltzTraP2 26.3.1", "known_error": "In our tests against HSE06 with spin–orbit coupling, r²SCAN's mean masses were 8% off for the electrons of 12 semiconductors and 13% off for the holes of nine, which were mostly too light."}, "notes": ["A carrier's mass is the harmonic mean over directions.", "The distance to the next band is the least at one k-point, among the states within 0.1 eV of the edge.", "Values are capped at 50 mₑ. A heavier mass is only rough, and the interpolation's noise can make it far too light.", "Coordinates of k are in the reciprocal axes of the conventional cell.", "The remaining notes are on the crystal's structure and ground state.", "The gap in r²SCAN+rVV10 is typically 20 to 30% too narrow, by our tests."], "caution": "The crystal's structure or ground state is in some doubt; see the notes after the results.", "structure": {"cell": {"a": 4.114, "c": 24.707}, "sites": [["Sr", "2a", 0, 0, 0], ["Sr", "4e", 0, 0, 0.1505], ["Sc", "4e", 0, 0, 0.4206], ["O", "2b", 0, 0, 0.5], ["O", "8g", 0, 0.5, 0.0894], ["Br", "4e", 0, 0, 0.2973]], "relaxed_in": "r²SCAN+rVV10", "starting_structure": "a calculated one, made by putting other elements into a structure from the Materials Project or the Crystallography Open Database and relaxing it with the learned potential PET-OMat"}, "values": {"electron_mass_mₑ": 0.84, "electron_masses_by_direction_mₑ": {"in the ab plane": 0.56, "along c": "over 50"}, "electron_density_of_states_mass_mₑ": 1.5, "effective_density_of_conduction_states_at_300_K_per_cm3": 4.6e+19, "conduction_bottom_at": "Γ", "distance_to_the_next_conduction_band_eV": 0.12, "hole_mass_mₑ": 1.9, "hole_masses_by_direction_mₑ": {"in the ab plane": 1.3, "along c": "over 50"}, "hole_density_of_states_mass_mₑ": 3.5, "effective_density_of_valence_states_at_300_K_per_cm3": 1.6e+20, "valence_top_at": "zone-boundary point k = (0.5, 0.5, 0)", "distance_to_the_next_valence_band_eV": 0.01}, "ground_state": {"method": "r²SCAN+rVV10", "program": "dft", "energy_above_hull_meV_per_atom": 1, "magnetic_order": "none"}, "notes_on_the_results": {"notes": ["Electrons, whose edge lies at Γ: 0.56 mₑ in the ab plane and over 860 along c, with a harmonic mean of 0.84. Their density-of-states mass, with all bands and valleys, is 1.50 mₑ. At the edge's own wavevector, the next band lies 0.25 eV higher. Among the states within 0.1 eV of the edge, that vertical distance falls to about 0.12 eV.", "Holes, whose edge lies at the zone-boundary point k = (0.5, 0.5, 0): 1.26 mₑ in the ab plane and 18000 along c, with a harmonic mean of 1.88. Their density-of-states mass, with all bands and valleys, is 3.45 mₑ. At the edge's own wavevector, the next band lies 0.02 eV lower. Among the states within 0.1 eV of the edge, that vertical distance falls to about 0.01 eV.", "The remaining notes are on the crystal's structure and ground state.", "The crystal's strongest bonds, judged by their lengths, formed layers before its relaxation, and now form a three-dimensional network."]}, "run_times": {"this_property": ["r²SCAN+rVV10 single point with band energies, 3 runs (12 atoms, 49 k-points): from 5 s (bands at 2 k-points) to 11 s (bands at 35 k-points) on 4 vCPUs, summing to 24 s.", "r²SCAN+rVV10 single point with band energies, 4 runs (12 atoms, 49 k-points): from 7 s (bands at 320 k-points) to 25 s (bands at 122 k-points) on 16 vCPUs, summing to 63 s.", "BoltzTraP2, band interpolation and Boltzmann transport (12 atoms, 9 bands, 303 irreducible k-points): 11 s on 4 vCPUs (AMD EPYC).", "Together these used 19 vCPU-minutes."]}}